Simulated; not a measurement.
{"formula": "Rb2TlAlAs2", "space_group": "Ibam", "property": "relaxed structure and formation energy", "method": {"name": "r²SCAN+rVV10", "program": "dft"}, "notes": ["A learned potential took the relaxation's first steps, and DFT finished it. No distortion of lower symmetry was looked for, except any that an order of spins or orbitals brings, so the crystal may be unstable against one.", "The values with spin–orbit coupling rest on a further run, with no atom moved. All the others leave it out.", "The hull is built from a list of measured and predicted phases of these elements, in the same method. Most of those were relaxed by a learned potential and then loosely by DFT, which in a few left the potential's cell as it was.", "Without spin–orbit coupling, which lowers free atoms of Tl, Pb, Bi and Po, the cohesive energy is too high.", "The formation energy is relative to bcc Rb, hcp Tl, fcc Al and grey As.", "Our list of phases has no other structure of this formula, so none was compared.", "Without spin–orbit coupling, a narrow gap in r²SCAN+rVV10 of a compound of Sb, Te, Hg or Tl can be too wide as well as too narrow."], "caution": "Some of these results are doubtful; see the notes after them.", "structure": {"cell": {"a": 7.435, "b": 15.246, "c": 6.56}, "sites": [["Rb", "8j", 0.237, 0.1738, 0], ["Tl", "4a", 0, 0, 0.25], ["Al", "4b", 0.5, 0, 0.25], ["As", "8j", 0.1752, 0.4064, 0]], "relaxed_in": "r²SCAN+rVV10", "before_relaxation": {"source": "a calculated one from the Alexandria database", "space_group": "Ibam", "cell": {"a": 7.573, "b": 15.549, "c": 6.678}, "sites": [["Rb", "8j", 0.2471, 0.1734, 0], ["Tl", "4a", 0, 0, 0.25], ["Al", "4b", 0.5, 0, 0.25], ["As", "8j", 0.1752, 0.408, 0]]}}, "values": {"formation_energy_eV_per_atom": -0.505, "energy_above_hull_meV_per_atom": 73, "cohesive_energy_eV_per_atom": 2.82, "band_gap_eV": 0.61, "gap_is_direct": false, "least_direct_gap_eV": 0.77, "density_g_per_cm3": 4.93, "volume_Å3_per_atom": 30.98, "magnetic_order": "none", "formation_energy_with_spin_orbit_eV_per_atom": -0.496, "band_gap_with_spin_orbit_eV": 0.55, "least_direct_gap_with_spin_orbit_eV": 0.68, "dimensions_of_bonding": 3, "is_polar": false, "nearest_neighbours_Å": {"Al–As": 2.53, "Tl–As": 3.25, "Rb–As": 3.48}, "neighbours": {"Rb": "4 As (1 at 3.48, 2 at 3.56 and 1 at 3.58 Å) and 2 Tl at 3.58 Å [RbAs₄, all to one side, with angles of 73, 111, 118 and 134°; 1 more As at 4.13 Å]", "Tl": "4 As at 3.25 Å, 2 Tl at 3.28 Å and 4 Rb at 3.58 Å", "Al": "4 As at 2.53 Å [AlAs₄ tetrahedron, angles 99 to 118°]", "As": "2 Al at 2.53 Å (81° apart), 2 Tl at 3.25 Å and 4 Rb (1 at 3.48, 2 at 3.56 and 1 at 3.58 Å)"}, "shortest_distances_of_other_pairs_Å": {"Al–Al": 3.28, "Rb–Al": 3.68, "Tl–Al": 3.72}, "lowest_mixture_of_other_formulas": [{"formula": "Rb3Al2As3", "space_group": "P2_1/m", "share_of_atoms": 0.667, "formation_energy_eV_per_atom": -0.719, "structure_is_by_analogy": true}, {"formula": "RbTl2As", "space_group": "P2_1/m", "share_of_atoms": 0.333, "formation_energy_eV_per_atom": -0.296, "structure_is_by_analogy": true}], "energy_above_that_mixture_meV_per_atom": 73}, "notes_on_the_results": {"notes": ["With a gap as narrow as this crystal's, r²SCAN+rVV10 can put the wrong valley lowest, as it does in Ge.", "Through its 4 As, Tl shares edges with 2 Tl and 2 Al, and corners with 4 Al. Through its 4 As, Al shares edges with 2 Tl and 2 Al, and corners with 4 Tl. That count leaves out Rb.", "No moments survive from a start with parallel spins.", "The band gap is indirect, from a point near k = (0, 0.08, 0.57) to a point near k = (0.5, 0.45, 0.42). The least direct gap lies at a point near k = (0.28, 0, 0). Here k is in the reciprocal axes of the conventional cell."], "on_the_method": {"known_error": "On compounds with a large volume per atom in our tests, it missed measured formation enthalpies by 0.06 eV per atom and volumes by 1.7% on average. Its competing phases and elements may have used any of our builds. Put on one zero, their energies agreed within 0.13 meV per atom in nine of ten, but about one magnetic run in fifty ended in another state."}}, "run_times": {"relaxation_and_ground_state": ["The learned potential PET-MAD, first guess at the structure, which DFT may not use (12 atoms): 10 s on 4 vCPUs (AMD EPYC).", "r²SCAN+rVV10 single point, 3 runs (12 atoms): from 12 s (32 k-points) to 28 s (32 k-points, spin-polarised) on 4 vCPUs (Intel Xeon), summing to 64 s.", "r²SCAN+rVV10 relaxation (12 atoms, 48 k-points, 6 steps): 12 s on 16 vCPUs (Intel Xeon).", "r²SCAN+rVV10 single point with band energies, 2 runs (12 atoms, 64 k-points): 9 s (bands at 76 k-points) and 10 s (bands at 80 k-points) on 16 vCPUs (Intel Xeon).", "r²SCAN+rVV10 single point with band energies, 3 runs (12 atoms, 64 k-points, bands at 15 k-points): 30 to 33 s each on 4 vCPUs (Intel Xeon), summing to 94 s.", "r²SCAN+rVV10+SOC single point with band energies (12 atoms, 32 k-points, bands at 14 k-points): 12 s on 16 vCPUs (Intel Xeon).", "Together these used 23 vCPU-minutes."]}}